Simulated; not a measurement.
{"formula": "GaAlSe3", "space_group": "Cc", "property": "relaxed structure and formation energy", "method": {"name": "r²SCAN+rVV10", "program": "dft", "known_error": "On compounds with a large volume per atom in our tests, it missed measured formation enthalpies by 0.06 eV per atom and volumes by 1.7% on average. Its competing phases and elements may have used any of our builds. Put on one zero, their energies agreed within 0.13 meV per atom in nine of ten, but about one magnetic run in fifty ended in another state."}, "notes": ["A learned potential took the relaxation's first steps, and DFT finished it. No distortion of lower symmetry was looked for, except any that an order of spins or orbitals brings, so the crystal may be unstable against one.", "The hull is built from a list of measured and predicted phases of these elements, in the same method. Most of those were relaxed by a learned potential and then loosely by DFT, which in a few left the potential's cell as it was.", "A label such as Se1 counts that element's sites, in the structure's order.", "The formation energy is relative to α-Ga, fcc Al and trigonal Se.", "The gap in r²SCAN+rVV10 is typically 20 to 30% too narrow, by our tests."], "structure": {"cell": {"a": 6.671, "b": 11.716, "c": 6.65, "beta": 108.49}, "sites": [["Ga", "4a", 0, 0.2474, 0], ["Al", "4a", 0.0306, 0.4149, 0.5039], ["Se", "4a", 0.3705, 0.0779, 0.6206], ["Se", "4a", 0.3886, 0.2572, 0.1124], ["Se", "4a", 0.3965, 0.4163, 0.6419]], "relaxed_in": "r²SCAN+rVV10", "before_relaxation": {"source": "a calculated one, made by putting other elements into a structure from the Materials Project or the Crystallography Open Database and relaxing it with the learned potential PET-OMat", "space_group": "Cc", "cell": {"a": 6.808, "b": 11.933, "c": 6.759, "beta": 108.18}, "sites": [["Ga", "4a", 0, 0.2485, 0], ["Al", "4a", 0.0323, 0.4146, 0.5047], ["Se", "4a", 0.3747, 0.0765, 0.6233], ["Se", "4a", 0.3884, 0.2556, 0.113], ["Se", "4a", 0.3939, 0.4132, 0.6433]]}}, "values": {"formation_energy_eV_per_atom": -0.84, "energy_above_hull_meV_per_atom": 5, "cohesive_energy_eV_per_atom": 3.82, "band_gap_eV": 1.99, "gap_is_direct": false, "least_direct_gap_eV": 2.01, "density_g_per_cm3": 4.5, "volume_Å3_per_atom": 24.65, "magnetic_order": "none", "dimensions_of_bonding": 3, "is_polar": true, "nearest_neighbours_Å": {"Al–Se": 2.32, "Ga–Se": 2.34}, "neighbours": {"Ga": "4 Se (1 at 2.34, 2 at 2.45 and 1 at 2.46 Å) [GaSe₄ tetrahedron, angles 105 to 112°]", "Al": "4 Se (1 at 2.32 and 3 at 2.43 Å) [AlSe₄ tetrahedron, angles 102 to 118°]", "Se1": "2 Al at 2.43 Å and 1 Ga at 2.45 Å", "Se2": "1 Al at 2.43 Å and 2 Ga at 2.45 and 2.46 Å", "Se3": "1 Al at 2.32 Å and 1 Ga at 2.34 Å (Al–Se–Ga 104°)"}, "shortest_distances_of_other_pairs_Å": {"Ga–Al": 3.67, "Al–Al": 3.88, "Ga–Ga": 3.89}, "lowest_mixture_of_other_formulas": [{"formula": "Ga2Se3", "space_group": "Cc", "share_of_atoms": 0.5, "formation_energy_eV_per_atom": -0.694, "structure_is_from": "the Materials Project"}, {"formula": "Al2Se3", "space_group": "Pnma", "share_of_atoms": 0.5, "formation_energy_eV_per_atom": -0.996, "structure_is_by_analogy": true}], "energy_above_that_mixture_meV_per_atom": 5}, "notes_on_the_results": {"notes": ["Through its 4 Se, Ga shares corners with 2 Ga (Ga–Se–Ga 105°) and 5 Al. Through its 4 Se, Al shares corners with 5 Ga and 2 Al (Al–Se–Al 106°).", "The Al₂Se₃ in the mixture lies 5 meV per atom below a measured form, which is in space group Cc (COD 2310488).", "Another structure of this formula, one from Alexandria in space group Cmc2_1, lies 10 meV per atom above the crystal.", "No moments survive from a start with parallel spins.", "The band gap is indirect, from Γ to a point near k = (0.35, 1, −0.34). The least direct gap lies at Γ. Here k is in the reciprocal axes of the conventional cell."]}, "run_times": {"relaxation_and_ground_state": ["The learned potential PET-MAD, first guess at the structure, which DFT may not use (10 atoms): 14 s on 4 vCPUs (Intel Xeon).", "r²SCAN+rVV10 single point (10 atoms, 36 k-points, spin-polarised): 18 s on 4 vCPUs (AMD EPYC).", "r²SCAN+rVV10 single point (10 atoms, 180 k-points): 10 s on 16 vCPUs (AMD EPYC).", "r²SCAN+rVV10 relaxation (10 atoms, 36 k-points, 6 steps): 13 s on 16 vCPUs (AMD EPYC).", "r²SCAN+rVV10 single point with band energies (10 atoms, 36 k-points, bands at 98 k-points): 14 s on 16 vCPUs (AMD EPYC).", "r²SCAN+rVV10 single point with band energies (10 atoms, 36 k-points, bands at 32 k-points): 21 s on 4 vCPUs (AMD EPYC).", "Together these used 13 vCPU-minutes."]}}